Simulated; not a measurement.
{"formula": "Ag2ZnSiTe4", "space_group": "I-42m", "property": "refractive index and optical absorption", "method": {"name": "r²SCAN+rVV10 by independent particles, moved to HSE06's gap, without excitons, local fields, phonons or spin–orbit coupling", "program": "dft", "known_error": "In our tests on 54 crystals with direct gaps over 1.2 eV, it missed the refractive index measured below the gap by 3% on average, while Abbe numbers were about a quarter too high, and absorption near the edge was often only half the measured."}, "notes": ["If p, d or f levels of Te form a band edge, spin–orbit coupling mixes them, which can shrink the spread between polarisations.", "The onsets share the error of HSE06's gap. In our tests on 80 compounds of Cu or Ag, HSE06 missed the measured gap by 0.35 eV on average, and was usually too narrow.", "The remaining notes are on the crystal's structure and ground state.", "The ground state's two gaps alone don't show whether spin–orbit coupling has inverted the bands.", "r²SCAN+rVV10 puts Cu's and Ag's filled d levels too high, so such a compound's gap is typically 0.6 to 1.1 eV too narrow, and can close.", "With spin–orbit coupling a gap in r²SCAN+rVV10 is usually too narrow, unless the bands are inverted, so it needn't be nearer the real one than the gap without."], "caution": "Some of these results are doubtful; see the notes after them.", "values": {"refractive_index_at_long_wavelengths": 3.01, "electronic_permittivity": 9.03, "refractive_index_at_589_nm": 3.2, "refractive_index_at_589_nm_by_polarisation": {"across c": 2.98, "along c": 3.6}, "birefringence_at_long_wavelengths": 0.088, "birefringence_at_589_nm": 0.62, "abbe_number": null, "onset_of_direct_absorption_at_1_per_μm_eV": 1.01, "onset_above_band_gap_eV": 0.05, "onset_of_direct_absorption_at_10_per_μm_eV": 1.79, "direct_absorption_at_589_nm_per_μm": 9.9, "efficiency_of_an_ideal_solar_cell_0.5_μm_thick_by_direct_absorption_percent": 28.5}, "structure": {"cell": {"a": 6.047, "c": 12.875}, "sites": [["Ag", "4d", 0, 0.5, 0.25], ["Zn", "2a", 0, 0, 0], ["Si", "2b", 0, 0, 0.5], ["Te", "8i", 0.2402, 0.2402, 0.3837]], "relaxed_in": "r²SCAN+rVV10", "starting_structure": "a guess, made by putting other elements into a structure that a learned potential had relaxed, and scaling its cell"}, "ground_state": {"method": "r²SCAN+rVV10", "program": "dft", "energy_above_hull_meV_per_atom": 33, "magnetic_order": "none"}, "notes_on_the_results": {"notes": ["Every transition is moved up by 0.47 eV, which makes the least direct gap 0.96 eV, as in HSE06. That is also its band gap.", "The transition across r²SCAN+rVV10's least direct gap, at Γ, is allowed: its Kane energy 2|p|²/m is 3.23 eV, as a mean over polarisations (4.8 across c and 0.00 along c). That is summed over the 2 transitions within about 0.03 eV of the lowest.", "Some polarisation reaches 1 per μm at 0.98 eV, and at 1.41 eV all of them do, a spread of 0.43 eV. By axis, it is first reached at 0.98 eV across c and 1.41 eV along c.", "Up to 8 eV, the mean ε₂, smoothed, has a peak of 14 at 4.7 eV.", "Light of 589 nm lies above the direct gap, so the index there is the real part of a complex one, which we haven't tested and which can change fast with the wavelength. The mean index rises by 0.0020 from 656 to 486 nm, for an Abbe number of 1076.2, which doesn't count, since the crystal absorbs at or near those wavelengths.", "Sunlight (AM1.5G) offers 50.5 mA/cm² above the band gap of 0.96 eV, of which a film 500 nm thick on a mirror, with no reflection at its front, absorbs 46.2. With only the radiative loss of a perfect absorber with that gap, a film's efficiency would be 28.5%.", "Spin–orbit coupling, which is left out, narrows the least direct gap by 0.24 eV, and may move the onsets by as much. The absorption at 589 nm could then be much stronger."]}, "run_times": {"this_property": ["HSE06 single point with band energies (8 atoms, 75 k-points, bands at 2 k-points): 34 s on 16 vCPUs (AMD EPYC).", "HSE06 single point (8 atoms, 75 k-points): 45 s on 16 vCPUs (AMD EPYC).", "r²SCAN+rVV10 single point with independent-particle optics, 2 runs (8 atoms, 147 k-points): 41 s (1 k-point for the optics, 11 empty bands) and 4.1 min (42 empty bands) on 4 vCPUs (Intel Xeon).", "Together these used 40 vCPU-minutes."]}}